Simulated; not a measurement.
{"formula": "Sc2Si2O7", "space_group": "C2/m", "property": "band gap", "method": {"name": "HSE06, without phonons or spin–orbit coupling, but for the values that name the coupling", "program": "dft"}, "notes": ["Coordinates of k are in the reciprocal axes of the conventional cell."], "values": {"band_gap_eV": 6.39, "gap_type": "indirect", "valence_top_at": "Γ", "conduction_bottom_at": "zone-boundary point k = (0, 1, 0)", "least_direct_gap_eV": 6.58, "least_direct_gap_at": "zone-boundary point k = (0, 1, 0)", "band_gap_with_spin_orbit_eV": 6.39}, "structure": {"cell": {"a": 6.514, "b": 8.499, "c": 4.688, "beta": 102.8}, "sites": [["Sc", "4g", 0, 0.3097, 0], ["Si", "4i", 0.224, 0, 0.408], ["O", "2c", 0, 0, 0.5], ["O", "4i", 0.3939, 0, 0.7205], ["O", "8j", 0.236, 0.1576, 0.2132]], "relaxed_in": "r²SCAN", "starting_structure": "a measured one from the Crystallography Open Database"}, "ground_state": {"method": "r²SCAN", "program": "dft", "energy_above_hull_meV_per_atom": 0, "band_gap_eV": 4.95, "magnetic_order": "none"}, "notes_on_the_results": {"notes": ["Spin–orbit coupling doesn't change the gap in r²SCAN on this structure, and so is taken not to change HSE06's."], "on_the_method": {"known_error": "In our tests on 19 crystals other than halides to which it gave over 6 eV, HSE06 missed the measured gap, mostly an edge of absorption, by 0.65 eV on average, and was usually too narrow."}}, "run_times": {"this_property": ["HSE06 single point with band energies (11 atoms, 48 k-points, bands at 2 k-points): 15 s on 16 vCPUs (AMD EPYC).", "r²SCAN+SOC single point with band energies (11 atoms, 80 k-points, with a search for the band edges): 45 s on 16 vCPUs (AMD EPYC).", "Together these used 16 vCPU-minutes.", "Of these, the runs added for a study of the band edges with spin–orbit coupling used 12 vCPU-minutes."]}}